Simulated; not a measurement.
{"title": "The residual resistivity of Ru (hcp) with Mo on sites of Ru, 6.2 for each 100 of all its sites", "composition, at.%": {"Ru": 93.8, "Mo": 6.2}, "the perfect crystal": "Ru (hcp), P6_3/mmc (194)", "series": ["The residual resistivity of Ru (hcp) with Mo on sites of Ru", "The residual resistivity of Ru (hcp) with defects, about 6 for each 100 of all the crystal's sites", "The residual resistivity of metals with Mo on sites of the host, about 6 for each 100 of all the crystal's sites"], "method": "The Kubo–Greenwood formula, summed by our own script on the levels and velocities of plane-wave PAW DFT in VASP 6.6.1, in r²SCAN, PBEsol and LDA, all on structures that PBEsol relaxed at 400 eV on 2×2×2 k-points. Each method has one self-consistent run on each cell, on 8 other inequivalent k-points, at 400 eV, with a Gaussian smearing of 0.1 eV and the PBE PAW datasets Mo and Ru. The runs have no spin, and no moments were tried. A periodic cell conducts perfectly by itself, so each one's conductivity, as a mean over directions, was summed with an added scattering rate η of 0.1 to 0.5 eV (a Lorentzian's half width), and fitted to 1/(ρ + aη) + cη. The result is the cells' mean ρ, and the extrapolation is our own. The atoms are at rest, so it leaves out phonons, as well as grain boundaries, surfaces, spin–orbit coupling and localisation beyond the cell.", "structures found by": "Three supercells of different shapes each had 192 Ru sites. In each, 12 random Ru atoms were replaced by Mo. Each cell was shaken and relaxed on the learned potential PET-MAD, and PBEsol then relaxed its atoms and its cell. The disorder is frozen in, and wasn't annealed. We didn't calculate whether the crystal would hold so much, or would hold it in this form, so a real film may instead have other defects, clusters or a second phase.", "our tests": "We compared about 680 of our results with about 3 defects for each 100 sites, in PBEsol, with the dilute limit by another method and program, which they needn't match exactly. In hosts with ample carriers, about 530 defects with no spin gave a median of 0.99 times that limit, with four fifths between 0.78 and 1.22 times, and all between 0.3 and 2.5. Another 70 weak scatterers, whose limit is under 5 µΩ·cm, gave 0.8 to 2.3 times, and 34 that were run with spin 0.2 to 1.9. In semimetals and other hosts with few carriers, 46 gave 0.1 to 3.3 times. That leaves out the cases that we call unresolved and ten whose guests lay in another place, and no larger amount was compared. The functionals share these errors, so their spread is no bound on them.", "lab check": "This method narrowly passed its lab check on crystals. r²SCAN (or PBEsol, for three with moments) was off by a factor of 1.32 on average, where our limit for passing is 1.35, against the measured residual resistivities of 21 crystals with 2 to 26% of vacancies or solutes. It gave 0.6 to 1.3 times the measured value, but 3.5 times for one nitride whose perfect crystal is unstable. It put in the right order all ten pairs that differ only in amount, and whose measured values differ by over 20%. None had interstitials or exchanged atoms, and none was of NiAl, TiN, Ru, Mo, Rh or Ir.", "results": {"r²SCAN": {"the residual resistivity, in µΩ·cm": 7.4, "the same from each cell alone, µΩ·cm": [8.1, 7.4, 6.5], "the same from η of 0.2 to 0.6 eV, µΩ·cm": 8.2, "the same for the perfect crystal, which should give zero, µΩ·cm": 0.3, "states at the Fermi level, per eV and atom": 0.74, "the perfect crystal's states there": 0.83}, "PBEsol": {"the residual resistivity, in µΩ·cm": 7.1, "the same from each cell alone, µΩ·cm": [7.9, 7.2, 6.3], "the same from η of 0.2 to 0.6 eV, µΩ·cm": 8.0, "the same for the perfect crystal, which should give zero, µΩ·cm": 0.3, "states at the Fermi level, per eV and atom": 0.77, "the perfect crystal's states there": 0.85}, "LDA": {"the residual resistivity, in µΩ·cm": 7.0, "the same from each cell alone, µΩ·cm": [7.6, 7.1, 6.3], "the same from η of 0.2 to 0.6 eV, µΩ·cm": 7.8, "the same for the perfect crystal, which should give zero, µΩ·cm": 0.3, "states at the Fermi level, per eV and atom": 0.77, "the perfect crystal's states there": 0.86}}, "the methods' range, as % of their mean": 6, "the resistivity over the number of defects for each 100 of all the sites, µΩ·cm": {"r²SCAN": 1.2, "PBEsol": 1.1, "LDA": 1.1}, "each element's rough share of the states at the Fermi level within the atoms' spheres, in r²SCAN, %": {"Ru": 95, "Mo": 5}, "the relaxed cells, in PBEsol": {"density, g/cm³": 12.5, "the perfect crystal's density, g/cm³": 12.7, "swelling over the perfect crystal with as many sites, % by volume (unsure by 0.5 points or more)": 0.9, "the largest principal strain of any cell against the perfect crystal, at equal volumes, % (unsure by up to 2 points)": 0.1, "rms move of the atoms from their sites, Å": 0.02, "shortest and typical distance from an atom of the first element to the nearest of the second, Å": {"Mo–Mo": [2.67, 3.58], "Mo–Ru": [2.6, 2.63], "Ru–Ru": [2.6, 2.62]}}, "the first cell": {"vectors, Å": [[5.387, -9.333, -8.505], [10.773, 0.0, 8.504], [-5.387, -9.332, 8.505]], "atoms, Å": [["Mo", -0.01, -12.45, 5.32], ["Mo", 5.39, -12.46, 1.11], ["Mo", 5.39, -10.88, -1.09], ["Mo", 4.04, -10.1, 9.57], ["Mo", 5.38, -6.21, -1.08], ["Mo", 9.43, -10.12, 1.1], ["Mo", 9.43, -8.54, -1.1], ["Mo", 2.69, -15.56, -1.06], ["Mo", 6.73, -3.89, 3.2], ["Mo", 1.37, -8.58, -1.06], ["Mo", 10.77, -6.19, 7.43], ["Mo", -1.35, -3.88, 3.18], ["Ru", 1.34, -14.78, 1.06], ["Ru", 2.7, -15.56, 3.17], ["Ru", -0.01, -12.45, 1.08], ["Ru", 1.35, -13.22, 3.19], ["Ru", 1.35, -13.2, 7.46], ["Ru", -1.35, -10.1, 5.31], ["Ru", 0.0, -10.88, 7.44], ["Ru", -2.7, -7.79, 5.31], ["Ru", -1.34, -8.56, 7.44], ["Ru", 2.69, -17.12, 1.06], ["Ru", 4.04, -17.88, 3.2], ["Ru", 4.05, -14.78, 5.32], ["Ru", 5.4, -15.53, 7.45], ["Ru", 2.69, -12.44, 1.06], ["Ru", 4.03, -13.23, 3.2], ["Ru", 2.71, -12.43, 5.32], ["Ru", 4.05, -13.22, 7.44], ["Ru", 1.35, -10.12, 1.07], ["Ru", 2.69, -10.89, 3.2], ["Ru", 1.35, -10.1, 5.31], ["Ru", 2.69, -10.88, 7.43], ["Ru", 1.34, -10.11, 9.57], ["Ru", 2.69, -10.87, 11.7], ["Ru", 0.0, -7.78, 1.07], ["Ru", 1.35, -8.56, 3.18], ["Ru", 0.0, -7.77, 5.32], ["Ru", 1.35, -8.56, 7.44], ["Ru", 0.0, -7.77, 9.57], ["Ru", 1.35, -8.56, 11.69], ["Ru", -1.34, -5.45, 5.3], ["Ru", 0.02, -6.22, 7.45], ["Ru", 4.04, -14.79, 1.07], ["Ru", 5.39, -15.55, 3.19], ["Ru", 2.69, -12.44, -3.19], ["Ru", 4.03, -13.22, -1.08], ["Ru", 6.74, -14.78, 5.32], ["Ru", 8.08, -15.55, 7.44], ["Ru", 6.75, -13.23, 3.21], ["Ru", 5.39, -12.45, 5.3], ["Ru", 6.74, -13.21, 7.44], ["Ru", 5.39, -12.45, 9.56], ["Ru", 6.74, -13.21, 11.69], ["Ru", 4.03, -10.11, -3.2], ["Ru", 4.02, -10.11, 1.07], ["Ru", 5.38, -10.88, 3.19], ["Ru", 4.03, -10.11, 5.33], ["Ru", 5.39, -10.89, 7.43], ["Ru", 5.39, -10.89, 11.7], ["Ru", 2.69, -7.77, -3.2], ["Ru", 4.04, -8.55, -1.06], ["Ru", 2.69, -7.76, 1.07], ["Ru", 4.04, -8.56, 3.21], ["Ru", 2.69, -7.77, 5.31], ["Ru", 4.04, -8.55, 7.44], ["Ru", 2.69, -7.78, 9.57], ["Ru", 4.05, -8.55, 11.7], ["Ru", 8.08, -17.11, 5.32], ["Ru", 9.43, -17.88, 7.44], ["Ru", 1.35, -5.44, 1.07], ["Ru", 2.69, -6.22, 3.21], ["Ru", 1.34, -5.45, 5.3], ["Ru", 2.7, -6.23, 7.44], ["Ru", 6.73, -14.79, 1.07], ["Ru", 8.08, -15.56, 3.19], ["Ru", 0.01, -3.11, 1.06], ["Ru", 1.35, -3.89, 3.19], ["Ru", 5.39, -12.45, -3.19], ["Ru", 6.75, -13.24, -1.06], ["Ru", 9.43, -14.79, 9.56], ["Ru", 0.0, -15.55, 3.2], ["Ru", 8.09, -12.45, 5.33], ["Ru", 9.42, -13.23, 7.44], ["Ru", 8.09, -12.44, 9.56], ["Ru", -1.36, -13.22, 3.17], ["Ru", 6.74, -10.09, 1.08], ["Ru", 8.07, -10.9, 3.21], ["Ru", 6.74, -10.1, 5.32], ["Ru", 8.08, -10.89, 7.45], ["Ru", 6.75, -10.11, 9.57], ["Ru", 8.09, -10.89, 11.69], ["Ru", 6.73, -10.11, 13.82], ["Ru", -2.69, -10.88, 7.44], ["Ru", 5.39, -7.78, -3.2], ["Ru", 6.75, -8.55, -1.06], ["Ru", 5.39, -7.79, 1.07], ["Ru", 6.74, -8.55, 3.21], ["Ru", 5.39, -7.78, 5.31], ["Ru", 6.73, -8.55, 7.45], ["Ru", 5.4, -7.78, 9.57], ["Ru", 6.73, -8.56, 11.69], ["Ru", 5.4, -7.77, 13.82], ["Ru", -4.06, -8.56, 7.44], ["Ru", 4.03, -5.45, -3.2], ["Ru", 4.04, -5.44, 1.08], ["Ru", 5.38, -6.23, 3.18], ["Ru", 4.05, -5.44, 5.32], ["Ru", 5.38, -6.22, 7.45], ["Ru", 4.04, -5.44, 9.57], ["Ru", 5.38, -6.23, 11.69], ["Ru", 9.42, -14.78, 5.31], ["Ru", 10.76, -15.56, 7.44], ["Ru", -2.7, -12.43, 5.31], ["Ru", 4.04, -3.88, -1.06], ["Ru", 2.69, -3.1, 1.06], ["Ru", 4.04, -3.89, 3.2], ["Ru", 2.7, -3.11, 5.31], ["Ru", 4.04, -3.89, 7.45], ["Ru", 8.09, -12.46, 1.07], ["Ru", 9.42, -13.22, 3.19], ["Ru", 1.35, -0.77, 1.06], ["Ru", 2.69, -1.56, 3.18], ["Ru", 6.75, -10.1, -3.21], ["Ru", 8.08, -10.91, -1.07], ["Ru", 0.01, -17.11, 1.06], ["Ru", 6.73, -8.55, -5.33], ["Ru", 10.77, -12.45, 5.32], ["Ru", 1.34, -13.22, -1.06], ["Ru", 10.78, -10.89, 3.19], ["Ru", 9.43, -10.11, 5.31], ["Ru", 10.75, -10.89, 7.44], ["Ru", 9.43, -10.11, 9.56], ["Ru", -0.01, -10.88, 3.19], ["Ru", 8.08, -7.77, -3.2], ["Ru", 8.07, -7.77, 1.07], ["Ru", 9.42, -8.55, 3.17], ["Ru", 8.08, -7.78, 5.33], ["Ru", 9.4, -8.57, 7.44], ["Ru", 8.08, -7.78, 9.57], ["Ru", -1.35, -8.56, 3.19], ["Ru", 1.36, -14.78, 5.3], ["Ru", 8.1, -6.2, -1.07], ["Ru", 6.73, -5.44, 1.07], ["Ru", 8.09, -6.23, 3.2], ["Ru", 6.73, -5.46, 5.32], ["Ru", 8.06, -6.23, 7.45], ["Ru", 6.74, -5.45, 9.57], ["Ru", 8.07, -6.24, 11.71], ["Ru", 12.12, -14.77, 5.31], ["Ru", 5.38, -3.11, 1.04], ["Ru", 5.38, -3.11, 5.31], ["Ru", 6.73, -3.9, 7.42], ["Ru", 10.78, -12.46, 1.06], ["Ru", 12.11, -13.23, 3.18], ["Ru", -1.35, -10.11, 9.58], ["Ru", 5.39, -1.54, 3.18], ["Ru", 9.43, -10.12, -3.19], ["Ru", 10.79, -10.89, -1.06], ["Ru", 12.12, -10.12, 5.31], ["Ru", 2.69, -10.91, -1.05], ["Ru", 10.79, -7.77, 1.07], ["Ru", 12.12, -8.56, 3.2], ["Ru", 10.77, -7.78, 5.31], ["Ru", 9.43, -5.44, 1.06], ["Ru", 10.78, -6.21, 3.2], ["Ru", 9.41, -5.43, 5.3], ["Ru", 9.42, -5.45, 9.57], ["Ru", 0.01, -6.23, 3.18], ["Ru", 2.7, -12.44, 9.56], ["Ru", 9.44, -3.89, 3.19], ["Ru", 8.09, -3.11, 5.33], ["Ru", 9.42, -3.88, 7.46], ["Ru", 8.07, -3.11, 9.56], ["Ru", 6.73, -0.77, 5.31], ["Ru", 8.07, -1.54, 7.44], ["Ru", 12.13, -10.1, 1.06], ["Ru", 13.47, -10.88, 3.18], ["Ru", 5.4, -17.1, 5.3], ["Ru", 12.13, -8.57, -1.06], ["Ru", 13.46, -7.78, 1.06], ["Ru", 4.04, -8.56, -5.34], ["Ru", 6.74, -14.77, 9.57], ["Ru", 13.47, -6.23, 3.16], ["Ru", 12.12, -5.44, 5.31], ["Ru", 2.68, -6.21, -1.06], ["Ru", 10.77, -3.12, 5.32], ["Ru", 1.35, -3.88, -1.07], ["Ru", 4.04, -10.11, 13.81], ["Ru", 10.77, -1.56, 7.43], ["Ru", 14.82, -10.12, 1.06], ["Ru", 5.39, -10.87, -5.31]]}, "run_times": ["relaxations with the learned potential PET-MAD, and not DFT, 4 runs (192 atoms): 21 to 36 s each on 4 vCPUs (AMD EPYC, Intel Xeon).", "PBEsol relaxation, in VASP, 4 runs (192 atoms): 1,174 to 1,882 s each on 32 vCPUs (AMD EPYC, Intel Xeon).", "r²SCAN single point with optical matrix elements, in VASP, 6 runs (192 atoms): 1,785 to 3,545 s each on 32 vCPUs (AMD EPYC, Intel Xeon).", "PBEsol single point with optical matrix elements, in VASP, 6 runs (192 atoms): 1,512 to 4,001 s each on 32 vCPUs (AMD EPYC).", "LDA single point with optical matrix elements, in VASP, 6 runs (192 atoms): 1,938 to 3,692 s each on 32 vCPUs (AMD EPYC, Intel Xeon)."]}